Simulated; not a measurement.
{"formula": "Te", "space_group": "P3_121", "property": "self-trapping of a carrier as a small polaron", "of": {"carrier": "hole"}, "method": {"name": "r²SCAN+rVV10 supercell at one k-point, searched from several distortions in PBEsol, with the carrier's self-interaction avoided by taking its energy from an orbital of the distorted, neutral cell and its forces from a run with a twentieth of it", "program": "VASP 6.6.1, with our DFT code for the permittivities", "known_error": "In 34 cases in oxides and halides, of which only three were free holes, it agreed with measurement on whether a carrier traps itself."}, "notes": ["The values leave out spin–orbit coupling.", "The remaining notes are on the crystal's structure and ground state.", "The ground state's two gaps alone don't show whether spin–orbit coupling has inverted the bands.", "With spin–orbit coupling a gap in r²SCAN+rVV10 is usually too narrow, unless the bands are inverted, so it needn't be nearer the real one than the gap without."], "caution": "The crystal's structure or ground state is in some doubt; see the notes after the results.", "structure": {"cell": {"a": 4.466, "c": 5.949}, "sites": [["Te", "3a", 0.2649, 0, "1/3"]], "relaxed_in": "r²SCAN+rVV10", "starting_structure": "a measured one from the Crystallography Open Database"}, "values": {"trapping_energy_eV": 0.0}, "ground_state": {"method": "r²SCAN+rVV10", "program": "our DFT code", "energy_above_hull_meV_per_atom": 0, "magnetic_order": "none"}, "notes_on_the_results": {"notes": ["The supercell has 54 atoms, and its images lie 13.4 Å apart. In that cell, at one mean-value k-point, away from Γ, VASP relaxed five starting distortions with PBEsol, in which none bound the hole, and then the likeliest of them with r²SCAN+rVV10. In r²SCAN+rVV10, at that k-point, the undistorted cell's highest filled orbital is 100% on Te, counting only what lies within spheres about the atoms.", "No self-trapped hole was found. From the likeliest starting structure it spread too far to count as localised in both functionals, even when the forces that it exerts on the atoms were artificially increased. So the trapping energy is given as 0. A large polaron, wider than the cell, isn't ruled out.", "The remaining notes are on the crystal's structure and ground state.", "Learned potentials relaxed some other structures of this formula and put them higher, and DFT didn't calculate them, so one may still be lower.", "In r²SCAN+rVV10, a gap as narrow as this crystal's is often half the real one, or less."]}, "run_times": {"this_property": ["Our DFT code, r²SCAN single point, 2 runs (3 atoms): 4 s (100 k-points) and 4 s (525 k-points) on 4 vCPUs.", "Our DFT code, r²SCAN single point with band energies, 4 runs (3 atoms, 288 k-points): from 6 s (bands at 14 k-points) to 12 s (bands at 132 k-points) on 4 vCPUs (Intel Xeon), summing to 36 s.", "Our DFT code, r²SCAN DFPT Γ-point phonons, permittivity and Born charges with their ground state (3 atoms, 525 k-points, 972-point k-mesh for the density and further k-points of its own for the field's response): 2.9 min on 4 vCPUs (Intel Xeon Platinum 8259CL)."]}}